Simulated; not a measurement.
{"material": "amorphous SiO₂/largely crystalline HfO₂ with an oxide layer of 50% Pb and 50% Sr", "family": "dipole layers between amorphous silica and largely crystalline hafnia", "design": {"dopant": "Sr", "codopant": "Pb", "share": 50}, "added_cations_1e14_per_cm2": {"Pb": 3.63, "Sr": 3.63}, "method": "Learned potentials made this structure. NEP89 quenched the two films, and PET-MAD relaxed them, and then, with every mass set to 25 u, melted the middle of the stack at 5000 K, held it at 3200 K for 4.5 ps, cooled it to 1400 K in 9 ps and then to 100 K, and relaxed it. r²SCAN at 500 eV (PAW, Γ point, dipole correction) then relaxed it for up to 12 steps, towards 0.12 eV/Å. Atoms tagged 0 stayed where the potentials put them, and those tagged 2 moved as one body. The undoped stacks' and crystalline oxides' values were calculated beforehand in the DFT code, with the same PAW files. A threshold shift is the vacuum step of a blank, which is the same stack with a layer of HfO₂, less this stack's.", "check_against_measurements": "This method missed its check: for six elements, differences between mean shifts were 0.32 V off, where 0.25 was allowed and predicting no change gives 0.44. That supports a large change's direction, and not its size. The other quantities are unchecked. No measured shift was compared for Pb. Measured with Sr alone, in other stacks: the most negative of five caps of unknown dose (Kirsch et al., Applied Physics Letters, 2008), whose shifts were 0.25 to 0.6 V in size (Sivasubramani et al., VLSI Symposium 2007).", "limits": "There is no silicon channel, gate metal or fixed charge, and the layer was put at the interface by hand. The potentials have no explicit long-range electrostatics. PET-MAD's energies favour large dipoles more than r²SCAN's do, so it probably exaggerates differences between layers. The slab's free faces can set its gap. The melt's height is fixed by an assumed volume for each oxide, which the added thickness mostly repeats.", "note": "This is one small glass. Its step scatters from glass to glass by 0.6 to 1.2 V, depending on the layer, so only the mean of many is a prediction. A state's shares are as the DFT code divides it among the atoms, and another division would give other shares.", "zero_of_the_shifts": "The blank only adds HfO₂ to HfO₂, which should shift nothing, yet its vacuum step lies 0.26 ± 0.05 V from that of the stack with no layer, for an unknown cause. So the zero of these shifts is unsure by about that much, and those from the blank were mostly more negative than the measured ones.", "threshold_shift_of_all_cells_V": {"mean": -1.064, "standard_error": 0.081, "cells": 126, "mean_from_the_stack_with_no_layer": -0.791}, "r2SCAN": {"vacuum_step_hafnia_less_silica_eV": 1.405, "slab_gap_eV": 2.61, "highest_filled_state_shares": {"O": 0.95, "Si": 0.0, "Hf": 0.05, "Sr": 0.0, "Pb": 0.0}, "lowest_empty_state_shares": {"O": 0.44, "Si": 0.06, "Hf": 0.0, "Sr": 0.0, "Pb": 0.49}, "threshold_shift_V": -2.954, "largest_force_left_eV_per_angstrom": 0.087, "dopants": {"Pb": {"effective_coordination_number": 3.45, "oxygen_bond_angstrom": 2.341, "share_of_its_oxygens_on_Si": 0.67, "share_of_its_oxygens_on_Hf": 0.58}, "Sr": {"effective_coordination_number": 5.19, "oxygen_bond_angstrom": 2.528, "share_of_its_oxygens_on_Si": 0.5, "share_of_its_oxygens_on_Hf": 0.6}}, "Si_O_Si_bridges": 42, "oxygens_on_one_Si": 12, "O_O_bonds": 0}, "structure_from_the_learned_potentials": {"cell_angstrom": [10.5, 10.5, 30.0], "elements": "O O Si O O O O O O O Si O O O Si Si O O Si Si O O Si Si O O Si O Si Si O Si Si Si Si Si O Si Si O Si O Si O O O O O Si O O O O O O Si O O O O O O O Si O O Si O O O O O Hf O O Hf O O O O O Hf Hf Hf O Hf O O O O Hf O O O Hf O O Hf Hf O O O O O O O Hf O O O Hf Hf Hf O O O O O O O O Hf O O O Hf Hf Hf O Hf O Hf O O Hf O O O O Hf Hf Hf O O O O Sr O O Sr O Pb Sr O Pb O Pb O Sr Pb", "tags": "0101110100101101000010010111110001110000000001010000111101111101111110002112122122111122222122111122112112122111211221212211211212222112112212211111111111111111", "positions_angstrom": [[8.918, 8.432, 8.662], [8.571, 10.015, 16.455], [9.775, 1.052, 7.428], [5.7, 0.467, 11.39], [8.56, 4.677, 11.694], [5.149, 3.529, 14.575], [4.837, 8.443, 8.26], [8.818, 6.485, 13.633], [6.283, 1.078, 8.876], [0.777, 1.049, 6.841], [4.963, 10.168, 12.625], [5.702, 6.305, 5.831], [0.967, 0.266, 11.226], [4.731, 6.688, 10.272], [7.134, 6.383, 6.704], [9.764, 10.113, 15.265], [3.78, 4.45, 5.576], [2.109, 9.531, 5.716], [1.842, 8.138, 6.557], [5.511, 2.351, 8.23], [5.697, 0.011, 13.995], [2.535, 3.349, 7.53], [4.111, 5.93, 6.227], [8.738, 3.405, 10.7], [6.579, 3.515, 8.007], [8.098, 10.19, 10.484], [0.457, 1.447, 10.234], [5.124, 8.525, 12.354], [8.31, 6.224, 12.158], [8.216, 8.593, 10.112], [4.159, 5.885, 7.851], [8.142, 3.76, 7.729], [2.794, 3.078, 9.099], [4.265, 4.821, 14.213], [2.36, 4.33, 11.957], [3.702, 6.313, 16.045], [8.94, 2.442, 7.129], [2.239, 0.499, 6.414], [9.228, 8.556, 7.071], [8.087, 7.658, 6.302], [5.133, 6.892, 8.694], [8.111, 5.044, 6.704], [3.501, 2.99, 6.266], [4.367, 2.756, 9.299], [4.866, 2.257, 6.756], [10.143, 2.644, 10.98], [2.849, 6.98, 5.908], [6.676, 6.467, 12.161], [3.508, 9.333, 8.589], [3.264, 0.193, 7.695], [6.653, 6.576, 8.246], [2.259, 8.384, 8.126], [8.927, 7.425, 11.095], [1.247, 5.534, 12.08], [3.765, 4.938, 12.672], [2.277, 9.799, 11.438], [0.204, 7.961, 6.614], [2.521, 4.262, 10.239], [7.558, 2.278, 10.87], [6.65, 8.232, 10.229], [3.314, 10.401, 12.581], [9.994, 2.159, 18.376], [8.663, 4.085, 9.24], [6.915, 0.841, 10.388], [3.28, 9.668, 10.138], [3.054, 4.911, 15.379], [5.726, 7.46, 11.31], [1.81, 1.892, 9.508], [2.742, 7.602, 15.901], [9.102, 10.183, 6.819], [2.8, 1.732, 5.483], [9.939, 0.973, 9.048], [10.343, 8.005, 24.09], [5.111, 10.454, 20.883], [5.501, 2.572, 20.358], [6.843, 2.758, 24.093], [6.936, 1.37, 18.143], [1.596, 4.051, 24.464], [3.343, 1.282, 22.703], [1.968, 6.662, 18.301], [10.341, 9.257, 22.507], [3.343, 2.756, 24.09], [3.282, 9.652, 20.298], [10.349, 9.463, 20.472], [6.797, 4.531, 18.442], [3.54, 6.033, 19.513], [8.593, 1.612, 24.517], [3.343, 6.533, 22.705], [6.844, 6.532, 22.704], [8.591, 9.301, 24.465], [8.593, 5.42, 22.992], [8.642, 0.078, 20.872], [10.344, 6.535, 22.701], [1.592, 1.61, 24.515], [1.487, 1.216, 18.571], [7.387, 7.486, 16.952], [4.417, 6.185, 17.48], [9.936, 3.439, 20.231], [3.343, 8.006, 24.092], [5.093, 1.61, 24.516], [1.501, 0.122, 20.883], [9.309, 7.815, 19.847], [10.342, 1.284, 22.704], [2.034, 2.964, 12.66], [3.547, 4.077, 18.983], [5.094, 6.86, 24.517], [8.608, 1.576, 17.106], [6.842, 9.256, 22.508], [10.342, 4.007, 22.51], [10.434, 9.957, 18.446], [8.589, 8.606, 18.056], [6.852, 0.821, 20.109], [6.844, 8.005, 24.092], [4.261, 7.965, 19.653], [8.117, 2.576, 20.339], [5.089, 4.051, 24.465], [8.59, 4.052, 24.467], [10.127, 4.802, 18.813], [6.843, 1.283, 22.705], [1.8, 5.512, 20.738], [8.595, 6.86, 24.517], [5.093, 0.17, 22.992], [10.186, 7.371, 17.436], [1.36, 2.685, 20.166], [3.343, 4.006, 22.507], [3.442, 2.923, 20.531], [6.8, 4.231, 20.345], [1.592, 0.171, 22.989], [5.049, 5.328, 20.845], [5.093, 5.421, 22.992], [5.092, 9.3, 24.465], [8.592, 0.171, 22.992], [6.843, 4.005, 22.509], [7.743, 2.972, 16.005], [0.408, 6.492, 19.572], [1.591, 9.301, 24.463], [1.431, 8.186, 20.31], [8.64, 5.075, 20.901], [3.343, 9.255, 22.507], [10.343, 2.756, 24.093], [1.447, 8.421, 17.283], [1.592, 5.421, 22.992], [1.592, 6.86, 24.517], [7.037, 9.445, 19.016], [1.666, 8.348, 11.784], [4.903, 6.276, 14.81], [7.019, 8.184, 14.602], [2.213, 1.88, 16.965], [3.362, 1.202, 19.521], [1.764, 1.764, 14.679], [9.848, 1.231, 15.23], [0.494, 7.532, 13.853], [5.135, 3.119, 17.414], [2.544, 9.731, 18.3], [6.934, 2.321, 14.009], [9.255, 9.221, 14.03], [5.33, 8.612, 17.771], [0.744, 9.528, 15.66], [8.495, 5.247, 17.034], [1.114, 6.695, 10.275]]}, "structure_after_r2SCAN": {"cell_angstrom": [10.5, 10.5, 30.0], "elements": "O O Si O O O O O O O Si O O O Si Si O O Si Si O O Si Si O O Si O Si Si O Si Si Si Si Si O Si Si O Si O Si O O O O O Si O O O O O O Si O O O O O O O Si O O Si O O O O O Hf O O Hf O O O O O Hf Hf Hf O Hf O O O O Hf O O O Hf O O Hf Hf O O O O O O O Hf O O O Hf Hf Hf O O O O O O O O Hf O O O Hf Hf Hf O Hf O Hf O O Hf O O O O Hf Hf Hf O O O O Sr O O Sr O Pb Sr O Pb O Pb O Sr Pb", "tags": "0101110100101101000010010111110001110000000001010000111101111101111110002112122122111122222122111122112112122111211221212211211212222112112212211111111111111111", "positions_angstrom": [[8.918, 8.432, 8.662], [8.384, 10.062, 15.968], [9.775, 1.052, 7.428], [5.658, 0.462, 11.325], [8.5, 4.646, 11.696], [5.069, 3.729, 14.442], [4.837, 8.443, 8.26], [8.691, 6.405, 13.688], [6.283, 1.078, 8.876], [0.777, 1.049, 6.841], [4.912, 10.195, 12.573], [5.702, 6.305, 5.831], [0.946, 0.247, 11.206], [4.701, 6.692, 10.252], [7.134, 6.383, 6.704], [9.614, 10.135, 14.825], [3.78, 4.45, 5.576], [2.109, 9.531, 5.716], [1.842, 8.138, 6.557], [5.511, 2.351, 8.23], [5.616, 0.077, 13.932], [2.535, 3.349, 7.53], [4.111, 5.93, 6.227], [8.727, 3.395, 10.7], [6.579, 3.515, 8.007], [8.084, 10.164, 10.472], [0.461, 1.455, 10.239], [5.094, 8.557, 12.293], [8.257, 6.187, 12.192], [8.206, 8.562, 10.124], [4.159, 5.885, 7.851], [8.142, 3.76, 7.729], [2.794, 3.078, 9.099], [4.161, 4.986, 14.023], [2.318, 4.335, 11.821], [3.522, 6.543, 15.736], [8.94, 2.442, 7.129], [2.239, 0.499, 6.414], [9.228, 8.556, 7.071], [8.087, 7.658, 6.302], [5.133, 6.892, 8.694], [8.111, 5.044, 6.704], [3.501, 2.99, 6.266], [4.367, 2.756, 9.299], [4.866, 2.257, 6.756], [10.135, 2.646, 10.971], [2.849, 6.98, 5.908], [6.629, 6.449, 12.122], [3.508, 9.333, 8.589], [3.264, 0.193, 7.695], [6.653, 6.576, 8.246], [2.259, 8.384, 8.126], [8.893, 7.37, 11.092], [1.138, 5.458, 11.984], [3.703, 4.998, 12.463], [2.251, 9.771, 11.407], [0.204, 7.961, 6.614], [2.48, 4.321, 10.111], [7.562, 2.256, 10.821], [6.637, 8.211, 10.209], [3.266, 10.408, 12.537], [9.906, 2.264, 17.939], [8.663, 4.085, 9.24], [6.912, 0.819, 10.379], [3.268, 9.682, 10.12], [2.896, 5.127, 15.1], [5.691, 7.457, 11.291], [1.811, 1.886, 9.493], [2.566, 7.829, 15.548], [9.102, 10.183, 6.819], [2.8, 1.732, 5.483], [9.939, 0.973, 9.048], [10.237, 8.197, 23.55], [5.016, 10.682, 20.351], [5.406, 2.788, 19.785], [6.737, 2.949, 23.552], [6.874, 1.533, 17.627], [1.49, 4.242, 23.924], [3.237, 1.474, 22.162], [1.771, 6.634, 17.76], [10.235, 9.448, 21.966], [3.237, 2.947, 23.55], [3.227, 9.932, 19.765], [10.193, 9.656, 19.938], [6.664, 4.67, 17.891], [3.344, 6.243, 19.06], [8.487, 1.803, 23.976], [3.237, 6.724, 22.164], [6.738, 6.724, 22.164], [8.485, 9.492, 23.924], [8.487, 5.611, 22.451], [8.554, 0.299, 20.324], [10.238, 6.726, 22.16], [1.486, 1.801, 23.974], [1.408, 1.428, 18.084], [7.176, 7.58, 16.617], [4.3, 6.47, 17.132], [9.836, 3.577, 19.735], [3.237, 8.198, 23.551], [4.986, 1.801, 23.976], [1.398, 0.247, 20.333], [9.118, 7.996, 19.427], [10.236, 1.475, 22.164], [2.089, 2.9, 12.406], [3.381, 4.299, 18.514], [4.988, 7.051, 23.976], [8.575, 1.65, 16.644], [6.736, 9.447, 21.968], [10.236, 4.198, 21.97], [10.267, 10.141, 17.908], [8.39, 8.72, 17.638], [6.755, 1.039, 19.606], [6.738, 8.196, 23.551], [4.074, 8.191, 19.174], [8.003, 2.782, 19.84], [4.983, 4.242, 23.925], [8.483, 4.244, 23.926], [10.006, 4.868, 18.229], [6.737, 1.474, 22.164], [1.59, 5.746, 20.257], [8.489, 7.051, 23.976], [4.987, 0.361, 22.451], [9.981, 7.485, 17.016], [1.275, 2.858, 19.708], [3.237, 4.198, 21.966], [3.348, 3.15, 20.057], [6.701, 4.452, 19.792], [1.486, 0.362, 22.449], [4.929, 5.509, 20.305], [4.987, 5.612, 22.452], [4.986, 9.492, 23.924], [8.485, 0.363, 22.451], [6.736, 4.196, 21.968], [7.811, 3.094, 15.539], [0.112, 6.555, 19.071], [1.485, 9.492, 23.922], [1.207, 8.38, 19.348], [8.605, 5.304, 20.316], [3.237, 9.446, 21.967], [10.237, 2.948, 23.552], [1.291, 8.554, 17.123], [1.486, 5.612, 22.452], [1.486, 7.051, 23.976], [6.879, 9.652, 18.551], [1.673, 8.316, 11.733], [4.752, 6.478, 14.512], [6.925, 8.305, 14.379], [2.137, 2.127, 16.491], [3.291, 1.449, 19.005], [1.691, 1.565, 14.317], [9.751, 1.246, 14.773], [0.501, 7.534, 13.906], [4.93, 3.16, 17.06], [2.48, 10.037, 17.758], [6.776, 2.489, 13.729], [9.151, 9.221, 13.593], [5.162, 8.839, 17.303], [0.58, 9.543, 15.282], [8.368, 5.379, 16.444], [0.982, 6.714, 10.276]]}, "run_times": ["melt and quench of 2 cells with the learned potential PET-MAD, 64 runs (160 atoms): 3,573 to 6,079 s each on 4 vCPUs (AMD EPYC, Intel Xeon).", "r²SCAN relaxation, 128 runs (160 atoms): 104 to 586 s each on 16 vCPUs (AMD EPYC, Intel Xeon).", "HSE06 single point, 4 runs (160 atoms): 405 to 635 s each on 16 vCPUs (AMD EPYC)."]}